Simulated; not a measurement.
{"formula": "Ac2CuGaO6", "space_group": "P4/mmm", "property": "altermagnetism and spin splitting", "method": {"name": "r²SCAN", "program": "dft", "known_error": "Its classing of a given order agreed with a second analysis for all 137 antiferromagnets in our tests, so it is as sure as the calculated order and structure."}, "notes": ["In the calculated order, spins are opposed in all of the Cu–Cu pairs at 3.93 Å and in none at 5.56 Å. The real crystal's pattern can be another.", "The values leave out spin–orbit coupling.", "The remaining notes are on the crystal's structure and ground state.", "r²SCAN can choose the wrong magnetic order, or give one to a crystal that really has none."], "caution": "The crystal's structure or ground state is in some doubt; see the notes after the results.", "values": {"is_altermagnet": false, "largest_spin_moment_within_a_sphere_μB": 0.75}, "structure": {"cell": {"a": 3.933, "c": 7.851}, "sites": [["Cu", "1a", 0, 0, 0], ["Ga", "1b", 0, 0, 0.5], ["Ac", "2h", 0.5, 0.5, 0.2458], ["O", "2e", 0, 0.5, 0.5], ["O", "2f", 0, 0.5, 0], ["O", "2g", 0, 0, 0.2485]], "relaxed_in": "r²SCAN", "starting_structure": "a calculated one from the Alexandria database"}, "ground_state": {"method": "r²SCAN", "program": "dft", "energy_above_hull_meV_per_atom": 8, "magnetic_order": "antiferromagnetic"}, "notes_on_the_results": {"notes": ["It isn't an altermagnet, since a translation takes one spin's atoms to the other's, which makes the two spins' bands the same at every k-point. None of the orders that were searched is one.", "The remaining notes are on the crystal's structure and ground state.", "Without a U, the gap in r²SCAN of a compound with moments on an open d shell can be several times too narrow."]}}